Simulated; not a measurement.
{"property": "core-level binding energies and their shifts (XPS)", "surface": "Mo(110), with half a layer of O in threefold hollows (2×1)", "species": "ClF3 (chlorine trifluoride), after a reaction on the surface. It is split into Cl (bonded to the surface's Mo) and 3 × F (bonded to the surface's Mo). Within the adsorbate 3 Cl–F bonds opened. Within the slab 2 Mo–O bonds opened and 2 Mo–O bonds formed.", "structure_from": "r²SCAN+rVV10 in our DFT code relaxed it, after a search with a learned potential. That search was for the whole adsorbate and met this product on the way, so other products may lie lower, and the barrier to it wasn't calculated. In that functional it lies at -12.30 eV from the clean slab and the free adsorbate.", "series": ["Core levels of the products of the adsorption of fluorinating gases on Mo(110), with half a layer of O in threefold hollows (2×1), changing the gas", "Core levels of the products of the adsorption of the compounds MF3 on Mo(110), with half a layer of O in threefold hollows (2×1), changing the central atom M", "Core levels of the products of the adsorption of ClF3 on metals with adsorbed O, changing the metal, with its usual cover of O", "Core levels of the products of the adsorption of ClF3 on the metals, nitrides and oxides that meet in selective deposition, changing the surface"], "slab": "The slab was cut from the bulk crystal, with 4 atomic layers. The lowest 2 are held at the bulk's places. Here its cell has 64 Mo, 8 O, Cl and 3 F in all, on 1.12 nm², which makes 0.89 of the added species per nm². The pattern of O is borrowed from W(110).", "definition": "A binding energy is the energy that takes one electron out of that atom's core shell, with the other electrons relaxed and the nuclei held, as in the main line of an X-ray photoelectron spectrum (XPS). It counts from the Fermi level. For a shift from a gas, the clean face's work function is added. A shift is this line less the other, so that a positive one is a higher binding energy. Its initial-state part is the change in the depth of the shell's Kohn–Sham level without a hole, and its final-state part is the rest, which is negative where the hole is better screened. Satellites, multiplets and vibrations are left out.", "method": "Plane-wave PAW DFT in VASP 6.6.1, in r²SCAN, RPBE and PBEsol, all on that one structure, with a cutoff of 450 eV, real-space projectors, Gaussian smearing of 0.15 eV, a Γ-centred 3×3 mesh, and the Coulomb kernel cut off across the vacuum. The PAW files are Mo_sv, O, Cl_GW and F. Each energy is the difference of two self-consistent total energies, with and without the hole (ΔSCF). The hole is spherical and has no spin, and the rest of the core is frozen. The runs have no spin. The electron goes to the Fermi level. Our own classical correction, for a charge and its mirror image with the calculated dipole, takes out the repulsion of the hole's periodic images. Charges are Bader's, from critic2, and count the hole's own. They're only a rough guide to a shift, since a hole makes its atom's basin swell, and the border between two atoms of one element moves easily. So a species' gain of Bader electrons overstates what the hole draws from the slab, most of all where its atom is bonded to the surface. A bond here is a distance within about 0.4 Å of the sum of two covalent radii.", "scale": "The calculation gives only differences, so each functional is made to match one measured line of each element, which no shift depends on: Cl 2p3/2 at 207.39 eV in HCl gas (as given by Beach, 1985); F 1s at 694.31 eV in HF gas (as given by Beach, 1985); Mo 3d5/2 at 227.9 eV from the Fermi level in molybdenum (as given by the X-Ray Data Booklet).", "known_errors": "Our lab check was on faces of metals, clean and with atoms or small molecules. r²SCAN missed 19 measured shifts of the substrate's own top atoms by 0.07 eV on average, or 20% of their mean size (RPBE by 0.06 eV and PBEsol by 0.06 eV), and by 0.1 at most, and had the right sign in 15 of the 15 of 0.2 eV or more. It missed 34 binding energies by 0.20 eV on average, or 0.05% (RPBE by 0.26 eV and PBEsol by 0.27 eV), and by 0.7 at most. In a change of those from one species or surface to another it missed by 0.29 eV, or 23% of the changes' mean size. That met our own marks. It had no case like this one, with such a species on this sort of substrate, so these values' errors may be larger. On the molecules by which we chose the PAW files, r²SCAN's shifts differed on average from those of all-electron PySCF, whose whole core relaxes, by 0.09 eV for Cl (3%; 7 molecules; 0.03 eV in the final-state part alone), 0.03 eV for F (3%; 8 molecules; 0.01 eV in the final-state part alone) and 0.17 eV for Mo (3%; 4 molecules; 0.04 eV in the final-state part alone). In tests on Al, Cu or Ru, a line moved by 0.02 eV on average and 0.07 at most with the holes twice as far apart, at the same coverage (6 holes, in PBEsol); by 0.01 eV on average and 0.02 at most with a finer k-mesh (6 holes, in PBEsol); by 0.04 eV on average and 0.14 at most with a cutoff of 600 eV and exact projectors (6 holes, in r²SCAN). At the top of a tall species the holes' distance moved one by 0.11 eV. No thicker slab of a metal was tested. No shift of a surface species from a free molecule was checked against measurements, and such a one also has the error of the face's vacuum level. The lines are for this coverage, and include the field of the species in the other cells. In three PBEsol tests outside metals, a quarter of the coverage moved a line by 0.14 to 0.37 eV, or 14 to 27% of the species' change to the vacuum level. A line also depends on its structure: bonds 0.02 Å shorter moved one molecule's Hf 4f by 0.22 eV.", "not_calculated": "The lines of 1 further sort of atom in or beside the species.", "substrate": {"about": "Its own lines are of a hole in a supercell of 64 atoms of the bulk crystal, at the slab's calculated lattice. The scales' crystals have lattices of their own, so even a pure metal's line can differ a little from the one that sets its scale.", "binding_energy_eV": {"Mo 3d5/2": {"r²SCAN": 227.9, "RPBE": 227.9, "PBEsol": 227.9}}, "clean_face's_work_function_eV": {"r²SCAN": 5.09, "RPBE": 4.9, "PBEsol": 5.16}, "work_function_with_the_species_in_r²SCAN_eV": 5.53}, "lines": [{"line": "Cl 2p3/2", "atom": "Cl1", "which_is": "Cl, bonded to 3 Mo of the surface", "atoms_like_it_with_itself": 1, "bond_lengths_ang": {"surface Mo": [2.47, 2.52, 2.69]}, "height_over_the_clean_face's_outermost_heavy_atom_ang": 0.9, "binding_energy_eV": {"r²SCAN": 198.69, "RPBE": 198.77, "PBEsol": 198.84}, "shifts": [{"from": "free ClF3's Cl bonded to 3 F", "eV": {"r²SCAN": -9.0, "RPBE": -8.82, "PBEsol": -8.59}, "initial-state_part_in_r²SCAN_eV": -5.17, "final-state_part_in_r²SCAN_eV": -3.83}], "in_r²SCAN": {"bader_charge_without_and_with_the_hole_e": [-0.49, 0.0], "species'_gain_of_bader_electrons_with_the_hole": 0.55, "correction_for_the_hole's_images_already_included_eV": -0.01}}, {"line": "F 1s", "atom": "F2", "which_is": "F, bonded to 3 Mo of the surface", "atoms_like_it_with_itself": 2, "bond_lengths_ang": {"surface Mo": [2.13, 2.21, 2.32]}, "height_over_the_clean_face's_outermost_heavy_atom_ang": 0.3, "binding_energy_eV": {"r²SCAN": 684.52, "RPBE": 684.47, "PBEsol": 684.62}, "shifts": [{"from": "free ClF3's F bonded to Cl (the mean of 3 such atoms, at 693.16 eV in r²SCAN, which lie from 692.35 to 694.77)", "eV": {"r²SCAN": -3.55, "RPBE": -3.62, "PBEsol": -3.4}, "initial-state_part_in_r²SCAN_eV": -0.43, "final-state_part_in_r²SCAN_eV": -3.12}], "in_r²SCAN": {"bader_charge_without_and_with_the_hole_e": [-0.71, -0.06], "species'_gain_of_bader_electrons_with_the_hole": 0.4, "range_of_the_like_atoms'_initial-state_shifts_from_this_one_eV": [0.0, 0.26], "correction_for_the_hole's_images_already_included_eV": -0.01}}, {"line": "F 1s", "atom": "F3", "which_is": "F, bonded to 2 Mo of the surface", "atoms_like_it_with_itself": 1, "bond_lengths_ang": {"surface Mo": [2.07, 2.14]}, "height_over_the_clean_face's_outermost_heavy_atom_ang": 0.5, "binding_energy_eV": {"r²SCAN": 684.12, "RPBE": 684.1, "PBEsol": 684.24}, "shifts": [{"from": "free ClF3's F bonded to Cl (the mean of 3 such atoms, at 693.16 eV in r²SCAN, which lie from 692.35 to 694.77)", "eV": {"r²SCAN": -3.95, "RPBE": -3.99, "PBEsol": -3.77}, "initial-state_part_in_r²SCAN_eV": -0.89, "final-state_part_in_r²SCAN_eV": -3.06}], "in_r²SCAN": {"bader_charge_without_and_with_the_hole_e": [-0.69, -0.04], "species'_gain_of_bader_electrons_with_the_hole": 0.41, "correction_for_the_hole's_images_already_included_eV": -0.01}}, {"line": "Mo 3d5/2", "atom": "Mo4", "which_is": "surface Mo bonded to O and 10 Mo, and to 2 F of the species", "atoms_like_it_with_itself": 1, "bond_lengths_ang": {"O": [2.07], "Mo": "2.66 to 3.21", "species F": [2.11, 2.14]}, "height_over_the_clean_face's_outermost_heavy_atom_ang": -1.1, "binding_energy_eV": {"r²SCAN": 228.55, "RPBE": 228.5, "PBEsol": 228.51}, "shifts": [{"from": "the substrate's own line", "eV": {"r²SCAN": 0.65, "RPBE": 0.6, "PBEsol": 0.61}, "initial-state_part_in_r²SCAN_eV": 0.76, "final-state_part_in_r²SCAN_eV": -0.11}], "in_r²SCAN": {"bader_charge_without_and_with_the_hole_e": [0.71, 0.26], "correction_for_the_hole's_images_already_included_eV": 0.0}}, {"line": "Mo 3d5/2", "atom": "Mo5", "which_is": "surface Mo bonded to O and 10 Mo, and to F and Cl of the species", "atoms_like_it_with_itself": 2, "bond_lengths_ang": {"O": [2.02], "Mo": "2.67 to 3.22", "species F": [2.23], "species Cl": [2.52]}, "height_over_the_clean_face's_outermost_heavy_atom_ang": -1.1, "binding_energy_eV": {"r²SCAN": 228.35, "RPBE": 228.3, "PBEsol": 228.3}, "shifts": [{"from": "the substrate's own line", "eV": {"r²SCAN": 0.45, "RPBE": 0.4, "PBEsol": 0.4}, "initial-state_part_in_r²SCAN_eV": 0.57, "final-state_part_in_r²SCAN_eV": -0.12}], "in_r²SCAN": {"bader_charge_without_and_with_the_hole_e": [0.64, 0.2], "range_of_the_like_atoms'_initial-state_shifts_from_this_one_eV": [0.0, 0.07], "correction_for_the_hole's_images_already_included_eV": 0.0}}, {"line": "Mo 3d5/2", "atom": "Mo6", "which_is": "surface Mo bonded to O and 10 Mo, and to F of the species", "atoms_like_it_with_itself": 3, "bond_lengths_ang": {"O": [2.05], "Mo": "2.50 to 3.26", "species F": [2.21]}, "height_over_the_clean_face's_outermost_heavy_atom_ang": -1.2, "binding_energy_eV": {"r²SCAN": 228.21, "RPBE": 228.15, "PBEsol": 228.15}, "shifts": [{"from": "the substrate's own line", "eV": {"r²SCAN": 0.31, "RPBE": 0.26, "PBEsol": 0.26}, "initial-state_part_in_r²SCAN_eV": 0.42, "final-state_part_in_r²SCAN_eV": -0.11}], "in_r²SCAN": {"bader_charge_without_and_with_the_hole_e": [0.56, 0.12], "range_of_the_like_atoms'_initial-state_shifts_from_this_one_eV": [-0.05, 0.13], "correction_for_the_hole's_images_already_included_eV": 0.0}}, {"line": "Mo 3d5/2", "atom": "Mo7", "which_is": "surface Mo bonded to 2 O and 10 Mo, and to F of the species", "atoms_like_it_with_itself": 1, "bond_lengths_ang": {"O": [2.01, 2.04], "Mo": "2.67 to 3.26", "species F": [2.32]}, "height_over_the_clean_face's_outermost_heavy_atom_ang": -1.1, "binding_energy_eV": {"r²SCAN": 228.44, "RPBE": 228.38, "PBEsol": 228.38}, "shifts": [{"from": "the substrate's own line", "eV": {"r²SCAN": 0.54, "RPBE": 0.48, "PBEsol": 0.48}, "initial-state_part_in_r²SCAN_eV": 0.66, "final-state_part_in_r²SCAN_eV": -0.12}], "in_r²SCAN": {"bader_charge_without_and_with_the_hole_e": [0.81, 0.35], "correction_for_the_hole's_images_already_included_eV": 0.0}}], "agreement_of_the_functionals": {"shifts_whose_sign_they_agree_on": 7, "shifts_whose_sign_they_disagree_on": 0, "their_mean_span": "0.15 eV, or 6% of the shifts' mean size"}, "clean_face's_top_atoms'_binding_energies_in_r²SCAN_eV": ["Mo bonded to 2 O and 10 Mo, 1.1 Å deep: 228.29", "Mo bonded to O and 10 Mo, 1.2 Å deep: 228.05", "Mo bonded to 14 Mo, 3.4 Å deep: 228.01"], "structure": {"about": "In Å, with z along the outward normal. The atoms with lines are numbered, and the rest of the species and the slab's nearest atoms follow.", "cell_ang": [[10.891, 0.0, 0.0], [-3.63, 10.268, 0.0], [0.0, 0.0, 19.0]], "atoms": ["Cl1 0.00 0.00 0.00", "F2 -0.89 2.85 -0.63", "F3 0.89 -2.93 -0.43", "Mo4 -0.50 -3.33 -2.00", "Mo5 -1.40 -0.73 -1.97", "Mo6 -0.64 4.53 -2.06", "Mo7 -2.37 1.76 -2.03", "F -1.87 -2.47 -0.65", "O -3.75 2.73 -0.92", "O -2.84 0.16 -0.85", "O 0.85 5.27 -0.88", "Mo 2.16 -3.38 -2.00", "O -1.00 -5.00 -0.89", "Mo 0.31 1.77 -2.01", "Mo -3.29 -3.34 -2.10", "Mo 1.27 -0.65 -2.01", "Mo -3.28 4.35 -2.07", "Mo 0.40 5.64 -4.25", "O -4.54 -2.38 -0.88", "O 1.78 2.71 -0.90", "Mo -3.21 0.49 -4.25", "Mo 0.41 -2.06 -4.23", "Mo -0.50 0.50 -4.25", "Mo -1.39 3.07 -4.26", "O 3.54 -2.40 -0.89", "Mo -1.40 -4.65 -4.25", "Mo -2.32 -2.07 -4.21", "Mo -5.14 1.85 -2.10", "Mo -4.24 -0.68 -2.04", "Mo 2.23 4.32 -2.03", "O 2.77 0.18 -0.86", "Mo -2.33 5.65 -4.28"]}, "run_times": ["the ground state of a slab in VASP, in PBEsol and then RPBE and then r²SCAN (76 atoms): 3,071 s on 16 vCPUs (AMD EPYC).", "a core hole of a slab in VASP, in PBEsol and then RPBE and then r²SCAN, 7 runs (76 atoms): 2,125 to 4,506 s each on 16 vCPUs (AMD EPYC, Intel Xeon)."]}